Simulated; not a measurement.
{"formula": "GeSb4S7", "space_group": "P2_1/m", "property": "point defect", "of": {"defect": "S vacancy", "site": ["S", "2e", 0.5409, 0.25, 0.3172]}, "method": {"name": "r²SCAN+rVV10 supercell at one k-point, searched from several starting structures in PBEsol, corrected for its size, and set against HSE06's band edges", "program": "VASP 6.6.1, with our DFT code for the band edges and the permittivity, and pydefect 0.10.1 for the correction", "known_error": "Seven anion vacancies' levels were 0.6 eV from measured ones on average; formation energies were 0.5 eV off for Schottky and Frenkel pairs, nearly all in halides, and a like calculation of neutral oxygen vacancies was 0.8 eV off."}, "notes": ["Only the nearest neighbours are listed, so longer bonds may be left out.", "The remaining notes are on the crystal's structure and ground state.", "The gap in r²SCAN+rVV10 is typically 20 to 30% too narrow, by our tests."], "caution": "The crystal's structure or ground state is in some doubt; see the notes after the results.", "structure": {"cell": {"a": 11.343, "b": 3.814, "c": 13.97, "beta": 104.97}, "sites": [["Ge", "2e", 0.1377, 0.25, 0.2924], ["Sb", "2e", 0.4245, 0.25, 0.8759], ["Sb", "2e", 0.555, 0.25, 0.613], ["Sb", "2e", 0.8378, 0.25, 0.0272], ["Sb", "2e", 0.8479, 0.25, 0.4515], ["S", "2e", 0.0099, 0.25, 0.6088], ["S", "2e", 0.026, 0.25, 0.8923], ["S", "2e", 0.261, 0.25, 0.4617], ["S", "2e", 0.3926, 0.25, 0.0434], ["S", "2e", 0.5409, 0.25, 0.3172], ["S", "2e", 0.7386, 0.25, 0.7524], ["S", "2e", 0.7467, 0.25, 0.1744]], "relaxed_in": "r²SCAN+rVV10", "starting_structure": "a guess, made by putting other elements into another crystal's structure, and relaxing or resizing it with learned potentials"}, "values": {"host_band_gap_eV": 1.63, "stable_charges": [2, 0, -2], "further_charges_may_be_stable": true, "transition_levels": [{"charges": "+2/0", "above_valence_band_eV": 0.93, "below_conduction_band_eV": 0.7}, {"charges": "0/-2", "above_valence_band_eV": 0.96, "below_conduction_band_eV": 0.67}], "formation_energy_with_fermi_level_at_valence_band_top_eV": {"+2": -0.6, "+1": 0.35, "0": 1.25, "-1": 2.33, "-2": 3.17}, "formation_energy_with_fermi_level_in_mid_gap_eV": 1.03, "growth_for_these_energies": {"favours_the_defect": "most", "chemical_potentials_from_elements_at_0_K_eV": {"S": -0.53}, "in_equilibrium_with": ["the phases into which the crystal would decompose, in its place", "elemental Sb", "solid Sb₂S₃ from the Materials Project"]}, "capture_of_a_carrier": {"charge_before": -2, "captures": "hole", "zero_phonon_line_eV": 0.85, "relaxation_energy_eV": 0.29, "mean_phonon_energy_meV": 23, "huang_rhys_factor": 12.5, "classical_barrier_to_nonradiative_capture_eV": 0.27, "emission_peak_if_radiative_eV": 0.56, "emission_width_at_300_K_eV": 0.3}}, "ground_state": {"method": "r²SCAN+rVV10", "program": "our DFT code", "energy_above_hull_meV_per_atom": 25, "magnetic_order": "none"}, "notes_on_the_results": {"notes": ["Charges from +2 to −2 were calculated, in a supercell of 72 atoms whose images lie 11.3 Å apart. There, at one mean-value k-point, away from Γ, VASP relaxed 16 defect structures with PBEsol, and then, with r²SCAN+rVV10, the best at each charge that the defect held. A relaxation stops, often at its first step in the second functional, once it is predicted to gain under 4 meV more in the first or 8 meV in the second, and that gain is counted. One that runs out of steps may have up to 50 meV left. The size correction (after Kumagai and Oba) uses a static permittivity of 11 to 90 by axis. Of three sites it is on the one that is lowest at a charge of +2, by 0.18 and 0.22 eV in PBEsol. Its other charges were started only there, and on another site its levels may differ. Of the seven sites that S has, only three were calculated.", "Aligned by the mean electrostatic potential, HSE06's valence-band top lies 0.25 eV below r²SCAN+rVV10's, and its conduction-band bottom 0.16 eV above r²SCAN+rVV10's, whose gap is 1.22 eV with the supercell's settings. These values leave out spin–orbit coupling, which narrows the ground state's gap by 0.03 eV. Unless it is said below, a deep level stays put while those edges move, so its depth changes by that edge's shift.", "The level (+2/0) takes more than one electron at once, but there the charge +1 lies 0.02 eV higher, so near that a negative U isn't shown. The level (0/−2) takes more than one electron at once (negative U), and there the charge −1 lies 0.11 eV higher.", "At a charge of +2, its 2 nearest Sb (at first 2.51 Å away) move about 0.3 Å outwards. At a charge of 0, its 2 nearest Sb (at first 2.51 Å away) move about 0.2 Å inwards. At a charge of −2, one Sb atom nearby moves 1.2 Å towards the site, and then has 1 S at 2.52 Å and 1 Sb at 2.99 Å.", "These energies put the crystal 25 meV per atom above its competing phases of other formulas, which is within the functional's error, so it is taken as level with them, which narrows the chemical potentials' range or fixes them.", "At a charge of −2 the defect can capture a hole from the valence-band top, which frees 0.85 eV. The atoms then move, by 3.7 amu^½ Å in mass-weighted distance, and give 0.29 eV to phonons, so the emission peaks at 0.56 eV. Of that relaxation, 0.07 eV is the correction for the cell's size, mostly for the ions' polarisation beyond it. The motion and its forces are only those within the cell. By the forces that set off that motion, the phonons' mean energy is 23 meV, and so the Huang–Rhys factor is 13. That makes the band 0.19 eV wide at half its height in the cold, and 0.30 eV at 300 K. The two states' parabolas cross 0.27 eV up, which is the classical barrier to capture without light. Any error in HSE06's gap passes into these energies. This capture is at the level (−1/−2), 0.85 eV above the valence-band top and 0.78 eV below the conduction-band bottom. That isn't among the levels above, since the state at a charge of −1 misses being stable by 0.11 eV where it comes nearest. In that state, with one unpaired electron and 49% of the atoms' spin on one Sb, one Sb atom nearby moves 1.2 Å towards the site, and then has 1 S at 2.46 Å. Stiff modes rule the phonons' mean energy, so the Huang–Rhys factor is a lower bound. In our tests in GaN, this method's emission peaks were 0.15 to 0.9 eV too low.", "With the Fermi level less than 0.30 eV above the valence-band top, or less than 0.04 eV below the conduction-band bottom, its energy is below zero, so it would form until it had pushed the Fermi level back.", "The remaining notes are on the crystal's structure and ground state.", "Learned potentials relaxed some other structures of this formula and put them higher, and DFT didn't calculate them, so one may still be lower."]}, "run_times": {"this_property": ["Our DFT code, r²SCAN single point (24 atoms, 18 k-points): 16 s on 4 vCPUs (AMD EPYC).", "Our DFT code, r²SCAN single point (24 atoms, 72 k-points): 10 s on 16 vCPUs (AMD EPYC).", "Our DFT code, r²SCAN single point with band energies, 3 runs (24 atoms): from 12 s (42 k-points, bands at 4 k-points) to 15 s (18 k-points, bands at 26 k-points) on 16 vCPUs (AMD EPYC), summing to 42 s.", "Our DFT code, HSE06 single point with band energies (24 atoms, 30 k-points, bands at 4 k-points): 5.1 min on 32 vCPUs (AMD EPYC).", "Our DFT code, r²SCAN DFPT Γ-point phonons, permittivity and Born charges with their ground state (24 atoms, 42 k-points, further k-points of its own for the field's response): 3.6 min on 16 vCPUs (AMD EPYC).", "Our DFT code, r²SCAN DFPT Γ-point phonons with their ground state (24 atoms, 160 k-points): 11 min on 16 vCPUs (AMD EPYC).", "pydefect, finite-size charge corrections, 18 runs: 2 to 4 s each on 4 vCPUs, summing to 53 s.", "Its runs, timed or not, include those on the perfect crystal, and any on an element, but not those behind its hull of competing phases."]}}